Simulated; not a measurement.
{"formula": "HfRhAs", "space_group": "F-43m", "property": "large polarons", "method": {"name": "r²SCAN, by Fröhlich's model and Feynman's solution of it, from the band masses, the Born charges and the vibrations at Γ", "program": "dft", "known_error": "In our tests on six simple semiconductors and halides, the electrons' coupling lay within 20% of the value that follows from measurements in five (listed by Devreese, arXiv:cond-mat/0004497) and was half of it in CuCl (whose measured phonon we took from memory), and holes, edges of d or f bands and compounds of Pb, Bi or Po weren't tested."}, "notes": ["Spin–orbit coupling is left out. Where an edge is made of the levels of Hf or As, other than s levels, it can change that carrier's mass severalfold, and the other values change with the mass.", "Masses are in electron masses, at the polar phonons' energy from each band edge, and α is the Fröhlich coupling. The model leaves out short-range forces, which can trap a carrier whatever its α."], "caution": "Some of these results are doubtful; see the notes after them.", "values": {"electron_frohlich_coupling": 0.16, "electron_polaron_binding_meV": 4.7, "electron_polaron_mass_m_e": 0.24, "hole_frohlich_coupling": 0.218, "hole_polaron_binding_meV": 6.4, "hole_polaron_mass_m_e": 0.42, "mean_longitudinal_polar_phonon_meV": 29}, "structure": {"cell": {"a": 6.045}, "sites": [["Hf", "4a", 0, 0, 0], ["Rh", "4c", 0.25, 0.25, 0.25], ["As", "4b", 0.5, 0.5, 0.5]], "relaxed_in": "r²SCAN", "starting_structure": "a calculated one from the Alexandria database"}, "ground_state": {"method": "r²SCAN", "program": "dft", "energy_above_hull_meV_per_atom": 0, "magnetic_order": "none"}, "notes_on_the_results": {"notes": ["ε∞ is 15.92 and ε₀ is 21.0, and 1/ε∞ − 1/ε₀, as a mean over directions, is 0.0153. The longitudinal polar modes that screen most lie at about 30 meV.", "Electrons, at Γ: the conductivity mass is 0.23, and α uses ⟨√m⟩² = 0.23. Summed over the polar modes, α is 0.16, and with a mean phonon of 29 meV the length √(ħ/2mω) is 23.5 Å. The polaron is bound by 4.7 meV, and its mass is 0.24.", "Holes, at Γ: the conductivity mass is 0.40, and α uses ⟨√m⟩² = 0.44, over 3 bands. Summed over the polar modes, α is 0.22, and with a mean phonon of 29 meV the length √(ħ/2mω) is 17.3 Å. The polaron is bound by 6.4 meV, and its mass is 0.42. With the band's anisotropy, the coupling is taken to add to the polaron's mass as α = 0.24 would in a round band. By direction and band, the masses run from about 0.11 to 2.1 or more, so one mass stands for them only roughly.", "With so narrow a calculated gap, ε∞ and a light band's mass can be far off, and the polarons' values with them.", "The remaining notes are on the crystal's structure and ground state.", "At its size, the gap in r²SCAN is typically 20 to 40% too narrow, by our tests, and can be under half the real one."]}, "run_times": {"this_property": ["r²SCAN DFPT Γ-point phonons, permittivity and Born charges with their ground state (3 atoms, 9×9×9 k-mesh, 12×12×12 k-mesh for the density and further k-points of its own for the field's response): 45 s on 4 vCPUs (Intel Xeon).", "r²SCAN single point with band energies (3 atoms, 432 k-points, bands at 49 k-points): 6 s on 4 vCPUs (Intel Xeon).", "Together these used 3.4 vCPU-minutes."]}}